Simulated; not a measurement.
{"formula": "Zr2Ru3Al", "space_group": "P4/mmm", "property": "orbital make-up of the electronic states", "method": {"name": "r²SCAN, with Löwdin's projections of the states", "program": "our DFT code", "known_error": "In our tests on 61 crystals, our DFT code and VASP agreed within 0.05 eV on a centre and 1 point on a share nine times in ten, but another choice of orbitals often changes a share by 10 to 60% of itself, and typically moves a centre by 0.1 eV, or by 0.3 for an early metal's d and 0.7 for a metal's p."}, "notes": ["Our DFT code projects the states on free atoms' orbitals, made orthogonal by Löwdin's method, and our own script averages over energy, so counts and shares are approximate.", "A shell's centre is the mean energy of the middle 80% of its filled states, over all its element's atoms, and its marks are the means around their 10% and 90% points. Its count includes its share of the bonds, so a formally empty shell has one too.", "Energies are from the Fermi level, and states are counted down to −12 eV, or −17 for Zr 4d and Al 3p. A shell may have gaps between its marks, so its centre is a mean and needn't be a level. Weight in a distant band can pull a mark far out, and the centre too.", "Densities of states are of both spins, and are converged to about 5%, except beside narrow peaks and in dips. Those at the Fermi level are averaged over about 0.1 eV, so beside a steep edge they take in its tail.", "The rest of the states lies in shells that aren't named, such as most elements' outer s, or in no orbital, as between the atoms. Most metals' empty p shells aren't projected on, so their neighbours' counts and shares take in part of that weight."], "values": {"filled_shells": {"Zr 4d": {"electrons_per_atom": 2.9, "centre_eV": -2.63, "lower_mark_eV": -4.2, "upper_mark_eV": -0.8}, "Ru 4d": {"electrons_per_atom": 7.4, "centre_eV": -2.27, "lower_mark_eV": -4.0, "upper_mark_eV": -0.8}, "Al 3p": {"electrons_per_atom": 2.0, "centre_eV": -3.41, "lower_mark_eV": -6.1, "upper_mark_eV": -1.0}}, "states_at_the_fermi_level_per_eV_per_atom": 0.29, "mean_states_per_eV_per_atom_in_ranges_from_the_fermi_level": {"−1.5 to 0 eV": 0.96, "−0.3 to 0 eV": 0.41, "0 to 0.3 eV": 0.25, "0 to 1.5 eV": 0.42}, "shares_at_the_fermi_level_percent": {"Ru 4d": 41, "Zr 4d": 24, "Al 3p": 11, "the rest": 23}, "states_at_the_fermi_level_per_eV_per_atom_of_its_element": {"Zr 4d": 0.21, "Ru 4d": 0.24, "Al 3p": 0.2}}, "structure": {"cell": {"a": 3.196, "c": 9.404}, "sites": [["Zr", "2g", 0, 0, 0.1777], ["Ru", "1c", 0.5, 0.5, 0], ["Ru", "2h", 0.5, 0.5, 0.3464], ["Al", "1b", 0, 0, 0.5]], "relaxed_in": "r²SCAN", "starting_structure": "a calculated one from the Alexandria database"}, "ground_state": {"method": "r²SCAN", "program": "our DFT code", "energy_above_hull_meV_per_atom": 26, "magnetic_order": "none"}, "notes_on_the_results": {"notes": ["Within 1.5 eV of the Fermi level the density of states, per eV and atom and averaged over about 0.1 eV, is highest (1.52) at −1.05 eV. Within 1.5 eV of the Fermi level it is lowest (0.17) at +0.60 eV."]}, "run_times": {"this_property": ["Our DFT code, r²SCAN single point with density of states (6 atoms, 484 k-points, 3,087-point k-mesh for the density of states): 30 s on 4 vCPUs (AMD EPYC)."]}}